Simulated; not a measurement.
{"formula": "TaSe2", "space_group": "Fmm2", "property": "magnetic ground state among collinear orders", "method": {"name": "r²SCAN+rVV10", "program": "dft", "known_error": "On insulators without a U in our tests, it told rightly whether a magnet has a net moment or is an antiferromagnet in 124 of 135, missed measured ordered moments by 0.4 μB on average, and gave an order to 9 of 22 that really have none. Its competing phases and elements may have used any of our builds. Put on one zero, their energies agreed within 0.13 meV per atom in nine of ten, but about one magnetic run in fifty ended in another state."}, "notes": ["The moments are spins alone, and a site's is that within a sphere whose radius is about 0.4 of its atom's shortest bond.", "The values with spin–orbit coupling rest on a further run, with no atom moved and the spins started along c. All the others leave it out.", "The magnetic orders were compared without spin–orbit coupling, which is strong on Ta, and can change which is lowest."], "caution": "Some of these results are doubtful; see the notes after them.", "values": {"magnetic_order": "antiferromagnetic", "kind_of_order_is_decided_in_this_method": true, "net_moment_μB_per_formula_unit": 0.0, "site_moments_μB": {"Ta": [0.4, -0.4, 0.12, -0.12]}, "with_spin_orbit": {"sizes_of_spin_moments_μB": {"Ta": {"from": 0.11, "to": 0.39}}}, "without_it_on_the_same_k_points": {"sizes_of_spin_moments_μB": {"Ta": {"from": 0.12, "to": 0.4}}}, "list_of_orders": [{"order": "the ground state's order (spins opposed in all of the Ta–Ta pairs at 5.97 Å and all at 6.80 Å)", "energy_meV_per_magnetic_atom": -27}, {"order": "spins opposed in all of the Ta–Ta pairs at 5.99 Å and all at 6.80 Å", "energy_meV_per_magnetic_atom": -25}, {"order": "spins opposed in all of the Ta–Ta pairs at 5.97 Å and none at 6.80 Å", "energy_meV_per_magnetic_atom": -24}, {"order": "parallel spins (0.4 μB on Ta)", "energy_meV_per_magnetic_atom": 0}]}, "structure": {"cell": {"a": 3.463, "b": 13.163, "c": 5.955}, "sites": [["Ta", "4a", 0, 0, 0], ["Se", "8c", 0, 0.1266, 0.3329]], "relaxed_in": "r²SCAN+rVV10", "starting_structure": "a calculated one from the Open Quantum Materials Database"}, "ground_state": {"method": "r²SCAN+rVV10", "program": "dft", "energy_above_hull_meV_per_atom": 0}, "notes_on_the_results": {"notes": ["By their coarse meshes of k-points, the list's energies can be several meV off.", "The crystal's relaxation moved far from the starting structure.", "The crystal's relaxation began in space group Cmm2 with 6 atoms in the primitive cell, and ended within 0.03 Å of the higher symmetry of space group Fmm2.", "Spins are parallel out to 3.46 Å, and opposed in all of the Ta–Ta pairs at 5.96 Å and in all at 6.81 Å.", "This is the lowest state found from 15 collinear starts. The list's distances and energies, per magnetic atom, are from rougher runs with fewer k-points, on the structure relaxed from parallel spins. With the two compared states relaxed and with the full k-points, this state lies 29 meV per magnetic atom below parallel spins. The list leaves out further states, from +3.6 up. The atoms that count as magnetic here are half of the Ta.", "Calculated moments can open a gap as narrow as this crystal's in one that is really a metal, as r²SCAN's do in TaSe₂, though a real gap may also be wider."]}}